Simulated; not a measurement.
{"formula": "Ac2PH2Cl", "space_group": "P-3m1", "property": "band gap", "method": {"name": "HSE06, without phonons or spin–orbit coupling, but for the values that name the coupling", "program": "dft", "known_error": "In our tests on 150 semiconductors to which it gave 1 to 4 eV, HSE06 missed the measured gap by 0.3 eV on average, and was up to about 1 eV too narrow in ionic ones."}, "notes": ["The change that spin–orbit coupling makes to the gap is from HSE06 made self-consistent with it."], "values": {"band_gap_eV": 2.23, "gap_type": "direct", "valence_top_at": "Γ", "conduction_bottom_at": "Γ", "least_direct_gap_eV": 2.23, "band_gap_with_spin_orbit_eV": 2.22, "least_direct_gap_with_spin_orbit_eV": 2.22}, "structure": {"cell": {"a": 4.288, "c": 8.049}, "sites": [["Ac", "2d", "1/3", "2/3", 0.2313], ["P", "1a", 0, 0, 0], ["H", "2d", "1/3", "2/3", 0.7256], ["Cl", "1b", 0, 0, 0.5]], "relaxed_in": "r²SCAN", "starting_structure": "a calculated one from the Alexandria database"}, "ground_state": {"method": "r²SCAN", "program": "dft", "energy_above_hull_meV_per_atom": 0, "band_gap_eV": 1.87, "band_gap_with_spin_orbit_eV": 1.86, "magnetic_order": "none"}, "run_times": {"this_property": ["HSE06 single point with band energies (6 atoms, 81 k-points, bands at 3 k-points): 84 s on 16 vCPUs (Intel Xeon).", "HSE06 single point (6 atoms, 36 k-points): 18 s on 16 vCPUs (AMD EPYC).", "HSE06+SOC single point (6 atoms, 36 k-points): 1.7 min on 16 vCPUs (Intel Xeon).", "Together these used 55 vCPU-minutes."]}}